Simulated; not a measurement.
{"material": "amorphous Si₅₄H₃₄N₁₂ at 2.168 g/cm³", "nominal_atomic_percent": {"H": 34.0, "N": 12.0, "Si": 54.0}, "how_its_cells_were_made": "Learned potentials (NEPs) cooled 6 melts of about 130 atoms (starting temperature 2600 to 3000 K) at 6 to 23 K/ps, at the stated density. Of several coolings of each, the amorphous one of lowest energy was annealed by the learned potential PET-MAD. The amorphous ones were 5 from NEP89 and 1 from the NEP fitted to PBEsol. VASP, in r²SCAN+rVV10 without spin, then relaxed each glass's atoms at 0 K. Springs hindered gas molecules from forming while it was hot. The density is an input. So fast a quench leaves far more dangling bonds than a real film has, and the composition may really crystallise or unmix.", "cell": "Number 3 of 6. One cell's values scatter about the glass's.", "atoms_in_the_cell": {"H": 44, "N": 16, "Si": 70}, "structure": {"method": "A learned potential's quench, last relaxed in r²SCAN+rVV10 by our DFT code.", "cubic_cell_side_angstrom": 11.961, "positions_angstrom": {"H": [[6.23, 6.32, 5.21], [11.66, 3.22, 9.04], [6.62, 4.52, 8.45], [1.81, 8.46, 6.69], [6.75, 10.57, 6.76], [11.86, 9.02, 10.73], [6.29, 2.73, 3.07], [4.95, 4.34, 9.98], [6.49, 4.44, 2.42], [8.88, 5.69, 10.29], [4.7, 2.59, 0.04], [6.72, 8.94, 9.84], [4.9, 6.15, 8.75], [3.79, 8.55, 3.55], [9.91, 3.06, 5.44], [10.46, 5.9, 2.36], [4.0, 3.99, 8.15], [11.39, 7.13, 10.04], [11.42, 8.39, 5.94], [10.08, 8.4, 11.29], [10.96, 9.25, 8.68], [9.24, 11.55, 2.47], [2.34, 6.54, 8.1], [6.61, 7.53, 7.72], [10.49, 7.27, 7.21], [1.53, 4.28, 8.16], [9.89, 6.17, 0.19], [10.9, 3.86, 6.94], [10.55, 5.58, 8.75], [8.15, 2.19, 4.06], [6.81, 1.82, 8.83], [3.99, 5.99, 11.36], [8.84, 10.23, 9.35], [2.31, 7.79, 10.68], [1.03, 8.82, 8.94], [10.21, 1.49, 3.99], [3.05, 3.78, 11.34], [10.71, 1.85, 10.39], [10.55, 5.46, 5.39], [6.65, 6.48, 9.84], [0.71, 5.35, 1.5], [0.71, 5.98, 6.0], [6.32, 2.66, 10.58], [5.49, 3.67, 5.09]], "N": [[9.2, 9.6, 6.78], [7.5, 3.05, 6.46], [7.83, 9.45, 3.27], [8.54, 0.19, 7.73], [9.03, 3.58, 8.82], [9.85, 8.11, 1.9], [10.35, 9.92, 4.25], [5.72, 1.09, 5.27], [8.27, 4.81, 4.39], [7.57, 6.71, 2.46], [8.28, 11.66, 4.93], [8.84, 7.72, 9.04], [8.93, 3.98, 1.86], [9.17, 7.5, 4.73], [8.57, 5.63, 7.01], [7.75, 7.59, 11.82]], "Si": [[6.19, 10.01, 3.52], [1.94, 5.43, 9.01], [3.65, 4.88, 2.23], [4.6, 8.89, 4.76], [9.6, 6.49, 8.1], [8.5, 3.2, 5.05], [3.4, 5.0, 4.61], [5.15, 7.28, 7.82], [4.83, 6.67, 5.6], [2.86, 2.81, 5.48], [0.65, 2.22, 4.95], [11.91, 9.79, 0.04], [1.58, 0.8, 10.49], [6.8, 1.54, 2.3], [8.58, 2.33, 1.07], [10.85, 1.34, 1.05], [3.65, 4.84, 10.47], [8.05, 0.25, 11.36], [1.34, 7.87, 3.38], [4.06, 0.96, 4.64], [9.4, 7.56, 0.32], [2.86, 7.04, 1.76], [8.16, 10.98, 6.52], [10.52, 3.02, 8.1], [11.6, 8.26, 1.79], [10.23, 0.73, 7.84], [3.98, 2.66, 7.51], [2.03, 3.16, 1.99], [0.76, 2.46, 0.08], [8.97, 10.71, 3.65], [7.13, 3.41, 11.57], [0.88, 6.6, 0.66], [10.59, 4.51, 1.83], [2.05, 10.74, 11.7], [10.25, 11.41, 11.77], [6.59, 6.95, 0.98], [1.98, 9.31, 7.91], [11.94, 0.36, 6.3], [3.34, 8.86, 10.85], [2.78, 11.06, 1.92], [1.22, 5.88, 4.6], [10.07, 8.78, 5.51], [9.02, 4.21, 10.44], [1.78, 10.1, 3.82], [0.27, 6.0, 10.51], [11.43, 1.01, 3.27], [9.14, 5.9, 5.38], [11.18, 4.16, 11.49], [11.21, 0.5, 9.94], [5.2, 11.31, 9.32], [0.32, 4.01, 3.47], [8.62, 7.94, 3.12], [11.71, 11.01, 4.36], [9.49, 9.24, 8.48], [5.74, 4.78, 0.97], [5.82, 11.43, 11.65], [4.59, 8.21, 0.77], [5.87, 2.61, 6.09], [3.35, 1.26, 2.42], [3.3, 0.78, 8.79], [5.01, 1.34, 0.8], [7.46, 7.68, 10.1], [3.29, 10.82, 5.4], [6.74, 0.19, 4.23], [4.18, 9.22, 8.72], [1.99, 11.51, 7.25], [7.86, 4.19, 7.7], [7.38, 0.46, 9.04], [7.92, 5.03, 2.75], [4.97, 10.28, 1.58]]}}, "density": {"method": "It's an input.", "g_per_cm3": 2.17}, "pressure": {"method": "The static pressure at that density, in r²SCAN+rVV10 by our DFT code.", "known_error": "It was within 1.5 GPa of VASP's in 19 films. It depends on the quench, and isn't a prediction of a deposited film's stress.", "gpa": 2.5}, "thermal_conductivity": {"method": "Calculated by the harmonic theory of Allen and Feldman, in r²SCAN+rVV10 without spin, by our plane-wave PAW DFT code. That relaxed the cell's atoms again at its volume, to 0.003 eV/Å, and found its force constants by perturbation theory, at 500 eV and the k-point (¼, ¼, ¼). They were interpolated to 4×4×4 wavevectors, with the long-ranged forces of the Born charges. A mode's diffusivity sums its couplings to the others by the heat flux, and we gave that sum's delta function a Gaussian's standard deviation of 1.2 meV, which is four spacings of the lower half of the modes. The modes have Bose–Einstein statistics, and the structure is frozen at every temperature. Anharmonicity, the long free paths of sound waves, any electrons' heat and a film's interfaces are left out.", "known_error": "It failed its check, and can read far too low. For 17 films of silicon nitride, silicon and carbon at room temperature, it gave a median 0.7 of the measured value, and 0.4 to 1.0 for eight in ten. It told them apart no better than one constant does. Hydrogenated silicon came out at a third of the measured value, and a bulk diamond-like carbon at under a tenth. Three carbon films read 0.8 to 1.5 at room temperature, and 0.4 to 0.9 at 100 K.", "cautions": ["Some of these results are doubtful; see the notes after them."], "at_300_k_w_per_m_k": 0.639, "along_x_y_and_z_at_300_k_w_per_m_k": [0.609, 0.644, 0.664], "by_temperature_w_per_m_k": {"100 K": 0.363, "150 K": 0.481, "200 K": 0.555, "250 K": 0.604, "300 K": 0.639, "400 K": 0.682, "500 K": 0.707, "600 K": 0.722}, "notes_on_the_results": {"cautions": ["In this cell, halving or doubling the Gaussian changes the value at 100 K by 13%."]}}, "dielectric_response": {"method": "Perturbation theory in r²SCAN+rVV10 by our DFT code, on a shifted 2×2×2 mesh, with the ions' part from the harmonic modes at Γ. One soft mode can dominate that part in a cell.", "known_error": "These weren't checked against measurements, and defect levels in a quenched cell's gap can inflate them. In 16 cells the electronic constant was a median 7% above that of a method in VASP, and the static one 11%.", "electronic_dielectric_constant": 8.77, "static_dielectric_constant": 10.9, "mean_born_charges_e": {"H": -0.6, "N": -3.02, "Si": 1.07}}, "run_times": ["r²SCAN+rVV10 relaxation, perturbation theory with a field and Allen–Feldman sums in our DFT code (130 atoms): 1,732 s on 16 vCPUs (AMD EPYC)."]}